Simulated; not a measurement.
{"material": "amorphous Sb₅₃Se₄₇", "family": "infrared chalcogenide glasses", "design": {"base": "Sb", "second": "Se", "second_percent": 47, "third": null, "third_percent": 0, "fourth": null, "fourth_percent": 0}, "nominal_atomic_percent": {"Sb": 53.0, "Se": 47.0}, "method": "One cell of this glass, which learned potentials quenched from the melt and DFT then relaxed. One cell's values scatter about the glass's. The melts were cooled under a load, which was chosen to bring six trial glasses near their measured densities. So fast a quench leaves more disorder than a real glass has, and the composition may really crystallise or unmix. VASP then calculated the cells in r²SCAN+rVV10 at one k-point, without spin. A learned potential proposes how the ions follow a strain or a field, and directions in which it slides are pinned. That can leave one cell's modulus a fifth too high. The moduli are Voigt's averages, an upper bound. Neighbours are counted within 0.4 Å of the sum of their covalent radii but not across four-membered rings, and their means are over the atoms. The mean bond length averages each kind of bond's median. The formation energy is from the elements' crystals and molecules, with no correction. The electrons' responses are plain r²SCAN's. The spectrum is of independent electrons on a finer mesh, with the empty bands raised by HSE06's shift. Tauc's line is fitted where α is 100,000 to 400,000 per cm. The index is at 1550 nm, from that spectrum alone. The index leaves out the defects' absorption, below the Tauc gap or under 0.25 eV in r²SCAN. A nearly gapless cell's index can be a fifth from the others'.", "check_against_measurements": {"summary": "Against measurements on chalcogenide films and glasses, this method's mean error, and its root-mean-square error in a change, were: density 3% low and 4% (32 cases, and 1 with no value); Young's modulus 14% low and 20% (32 cases); index 7% high and 11% (18 cases); dielectric constant κ 4% high and 24% (8 cases, and 2 with no value); Tauc gap 22% low and 29% (27 cases). Over amorphous materials of all sorts, they were 1% high and 2% for 50 bond lengths, and 1% high and 13% for 53 coordination numbers. Between like materials the Tauc gap did no better than predicting no change. There were too few cases to judge dielectric constant κ. No formation energy or thermal conductivity was compared.", "properties": {"density": {"bar": "met", "least_change_taken_as_resolved": "10%"}, "Young's modulus": {"bar": "missed, with an error in a change of 20%, against a bar of 13% and 44% for predicting no change", "least_change_taken_as_resolved": "22%"}, "refractive index": {"bar": "missed, with an error in a change of 11%, against a bar of 3.5% and 22% for predicting no change", "least_change_taken_as_resolved": "13%"}, "mean bond length": {"bar": "missed, with an error in a change of 2.7% among films, against a bar of 2% and 22% for predicting no change", "least_change_taken_as_resolved": "4%"}, "mean coordination number": {"bar": "missed, with an error in a change of 13% (15% among films), against a bar of 10% and 69% for predicting no change", "least_change_taken_as_resolved": "17%"}}, "failed": {"Tauc gap, between like materials": "an error in a change of 29%, against a bar of 9% and 24% for predicting no change"}}, "atoms_in_the_cell": {"Sb": 52, "Se": 46}, "density_g_per_cm3": 5.519, "youngs_modulus_gpa": 22.442, "mean_coordination": 2.633, "mean_bond_length_angstrom": 2.714, "formation_energy_ev_per_atom": -0.11, "refractive_index": 4.351, "tauc_gap_ev": 0.728, "bulk_modulus_gpa": 19.735, "shear_modulus_gpa": 8.562, "hse06_gap_between_levels_at_gamma_ev": 0.455, "failures": ["It gave no response to a field. Its gap in r²SCAN is under 0.25 eV, which is too narrow for a finite field."], "structure_from_the_learned_potential": {"cubic_cell_side_angstrom": 14.173, "positions_angstrom": {"Sb": [[5.773, 11.009, 10.593], [2.688, 12.667, 2.556], [10.121, 2.283, 5.346], [4.083, 8.482, 7.077], [8.789, 3.218, 1.714], [0.205, 2.396, 8.235], [13.835, 3.199, 13.932], [13.988, 6.106, 0.021], [13.023, 5.654, 5.864], [9.209, 5.553, 7.723], [3.675, 8.967, 11.224], [3.91, 3.408, 10.452], [0.209, 3.627, 4.275], [13.055, 12.172, 12.829], [8.049, 14.035, 2.896], [2.653, 12.114, 13.811], [6.466, 1.501, 10.129], [4.059, 0.862, 3.875], [9.965, 7.201, 11.197], [0.137, 13.97, 2.431], [6.877, 5.245, 0.892], [11.919, 13.74, 7.391], [7.332, 2.855, 12.595], [0.704, 9.942, 14.072], [4.67, 8.045, 13.786], [5.108, 13.433, 7.912], [1.381, 6.129, 2.47], [12.903, 8.005, 8.233], [3.867, 3.124, 0.372], [1.858, 5.479, 10.542], [10.173, 1.181, 9.16], [7.795, 7.262, 2.712], [10.034, 8.067, 4.522], [5.528, 10.941, 2.538], [1.741, 10.277, 3.974], [11.631, 3.817, 10.743], [0.808, 8.617, 11.529], [9.143, 8.644, 0.579], [8.384, 11.195, 2.497], [9.473, 0.25, 13.136], [2.6, 8.581, 1.569], [4.834, 14.091, 11.975], [11.285, 11.712, 0.951], [12.139, 9.889, 6.131], [2.778, 13.577, 6.204], [13.291, 10.388, 9.989], [9.374, 10.932, 11.317], [6.063, 5.637, 5.307], [3.198, 3.451, 6.129], [8.379, 12.669, 6.461], [11.159, 4.922, 1.769], [1.224, 11.331, 8.21]], "Se": [[0.03, 3.145, 11.236], [13.143, 11.625, 2.745], [11.274, 3.264, 13.593], [14.096, 1.496, 5.722], [7.25, 7.228, 6.984], [7.549, 9.059, 11.278], [11.921, 3.594, 7.981], [10.072, 13.801, 4.597], [1.419, 4.847, 7.542], [14.022, 7.458, 4.15], [2.977, 1.518, 7.913], [6.354, 13.534, 4.886], [5.505, 3.883, 7.159], [8.325, 12.095, 13.455], [2.811, 1.599, 11.979], [3.884, 10.6, 5.379], [2.221, 2.024, 2.195], [9.496, 6.269, 13.67], [10.769, 11.406, 7.882], [8.253, 13.737, 10.099], [3.59, 6.595, 5.332], [4.2, 6.879, 9.855], [12.424, 6.264, 11.043], [5.42, 4.62, 12.276], [11.217, 8.509, 2.214], [1.627, 8.702, 7.813], [11.469, 13.847, 11.593], [3.539, 12.825, 9.948], [8.694, 4.941, 10.192], [8.475, 1.963, 7.314], [10.216, 7.978, 8.216], [4.845, 4.542, 2.383], [5.514, 8.384, 3.055], [5.164, 10.664, 14.074], [2.289, 5.715, 13.246], [5.981, 1.398, 0.23], [14.104, 11.647, 5.94], [8.271, 10.467, 5.046], [10.789, 0.085, 1.227], [12.529, 2.794, 2.671], [13.827, 13.862, 9.087], [11.225, 9.49, 12.448], [6.162, 10.938, 8.011], [7.933, 3.009, 4.165], [10.676, 5.424, 4.565], [0.429, 13.988, 13.964]]}}, "structure_relaxed_by_dft": {"cubic_cell_side_angstrom": 14.42, "positions_angstrom": {"Sb": [[5.843, 11.313, 10.839], [2.602, 12.616, 2.504], [10.389, 2.111, 5.461], [4.128, 8.674, 7.156], [9.009, 3.283, 1.631], [0.221, 2.423, 8.323], [14.263, 3.207, 13.851], [0.033, 6.146, 14.257], [13.404, 5.682, 5.742], [9.458, 6.042, 7.86], [3.287, 9.689, 11.5], [4.009, 3.623, 10.616], [0.211, 3.512, 4.268], [13.086, 12.286, 13.149], [8.228, 14.076, 3.101], [2.684, 12.167, 13.779], [6.519, 1.582, 10.344], [4.082, 0.445, 3.71], [9.959, 7.272, 11.465], [0.113, 14.09, 2.36], [6.968, 5.322, 1.374], [12.006, 14.17, 7.718], [7.395, 3.002, 12.745], [0.616, 10.108, 14.333], [4.469, 8.352, 13.826], [5.108, 13.77, 8.101], [1.651, 6.083, 2.251], [12.855, 8.345, 8.312], [4.234, 3.329, 0.775], [2.11, 5.903, 10.624], [10.181, 1.345, 9.385], [8.033, 7.427, 3.137], [10.949, 8.144, 4.191], [5.578, 10.992, 2.526], [1.64, 10.386, 4.184], [11.868, 3.948, 10.81], [0.596, 8.603, 11.854], [9.139, 8.5, 0.649], [8.513, 11.157, 2.84], [9.62, 0.224, 13.445], [2.57, 8.739, 1.568], [4.746, 0.102, 12.14], [11.304, 11.844, 1.058], [12.16, 10.401, 6.319], [2.817, 13.937, 6.279], [13.557, 10.491, 10.156], [9.444, 11.152, 11.518], [6.43, 5.713, 5.814], [3.321, 3.673, 6.226], [8.386, 12.731, 6.689], [11.519, 4.749, 1.683], [1.4, 11.034, 8.385]], "Se": [[0.101, 3.462, 11.252], [13.261, 11.845, 2.801], [11.682, 3.188, 13.815], [14.338, 1.468, 5.815], [7.209, 7.353, 7.663], [7.54, 9.36, 11.399], [12.237, 3.704, 8.146], [10.252, 13.878, 4.793], [1.525, 4.962, 7.561], [14.353, 7.297, 3.864], [3.057, 1.609, 7.889], [6.519, 13.768, 5.088], [5.509, 3.983, 7.553], [8.504, 12.285, 13.737], [2.974, 2.014, 12.436], [3.893, 10.711, 5.393], [2.456, 1.872, 2.113], [9.444, 6.189, 13.861], [10.95, 11.848, 8.283], [8.324, 14.089, 10.313], [4.059, 6.745, 5.38], [4.213, 7.501, 10.214], [12.441, 6.462, 11.237], [5.695, 4.877, 12.157], [11.556, 8.485, 1.688], [1.565, 8.566, 7.548], [11.589, 14.043, 11.888], [3.452, 13.322, 10.109], [9.09, 4.941, 10.191], [8.649, 2.118, 7.404], [10.251, 8.478, 8.56], [5.292, 4.178, 3.051], [5.574, 8.442, 2.533], [5.142, 10.978, 14.231], [2.506, 5.909, 13.318], [6.171, 1.579, 0.263], [14.412, 11.806, 6.255], [8.458, 10.493, 5.366], [10.897, 0.001, 1.316], [12.635, 2.642, 2.84], [13.97, 14.276, 9.314], [11.241, 9.611, 12.597], [6.085, 11.249, 8.222], [8.296, 2.808, 4.103], [11.024, 5.528, 4.51], [0.249, 14.122, 14.143]]}}, "run_times": ["melt and quench on a learned NEP in LAMMPS, and an anneal on PET-MAD-S 1.6, 6 runs (98 to 102 atoms): 829 to 1,030 s each on 4 vCPUs (AMD EPYC).", "r²SCAN+rVV10 relaxation in VASP, 6 runs (98 to 102 atoms): 392 to 1,081 s each on 16 vCPUs (AMD EPYC, Intel Xeon).", "r²SCAN response to a field in VASP, with no result, 3 runs: 67 to 14,324 s each on 16 vCPUs (AMD EPYC, Intel Xeon).", "r²SCAN+rVV10 elastic constants in VASP, 6 runs (98 to 102 atoms): 808 to 1,235 s each on 16 vCPUs (AMD EPYC, Intel Xeon).", "HSE06 levels in VASP, 4 runs (98 to 102 atoms): 156 to 224 s each on 16 vCPUs (AMD EPYC, Intel Xeon).", "r²SCAN optical spectrum in VASP, 4 runs (98 to 102 atoms): 381 to 644 s each on 16 vCPUs (AMD EPYC, Intel Xeon).", "r²SCAN response to a field in VASP (98 atoms): 3,258 s on 16 vCPUs (AMD EPYC).", "r²SCAN+rVV10 force constants in VASP (98 atoms): 412 s on 16 vCPUs (AMD EPYC)."]}